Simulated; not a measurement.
{"formula": "La6PTe5", "space_group": "C2/m", "property": "electric field gradients and quadrupole couplings", "method": {"name": "r²SCAN+rVV10", "program": "dft", "known_error": "In our tests on 74 crystals, 83 quadrupole couplings of various elements lay typically 10% from the measured ones, and within 25% four times in five, though small ones can be far off."}, "notes": ["The gradients are for atoms at rest. Vzz is the tensor's principal value of largest size. A coupling is the size of eQVzz/h, for the isotope's tabulated quadrupole moment Q (Stone, IAEA, INDC(NDS)-0833, 2021). A site's number counts its element's sites in the structure's order.", "Spin–orbit coupling is left out, which can move the gradients at and beside Te. In our tests it moved some heavy elements' by next to nothing, and Bi's in Bi₂Se₃ by over half."], "caution": "Some of these results are doubtful; see the notes after them.", "values": {"sites": {"La1": {"Vzz_1e21_V_per_m2": -2.49, "asymmetry": 0.16, "Vzz_axis": "towards a neighbouring P", "isotope": "139La", "quadrupole_coupling_size_MHz": 12.4, "highest_NQR_line_MHz": 2.65}, "La2": {"Vzz_1e21_V_per_m2": -2.76, "asymmetry": 0.23, "Vzz_axis": "towards a neighbouring P", "isotope": "139La", "quadrupole_coupling_size_MHz": 13.8, "highest_NQR_line_MHz": 2.93}, "P": {"Vzz_1e21_V_per_m2": 0.28, "asymmetry": 0.0}, "Te1": {"Vzz_1e21_V_per_m2": 6.78, "asymmetry": 0.23}, "Te2": {"Vzz_1e21_V_per_m2": -0.76, "asymmetry": 0.13}, "Te3": {"Vzz_1e21_V_per_m2": -3.67, "asymmetry": 0.27}}}, "structure": {"cell": {"a": 7.844, "b": 13.559, "c": 7.827, "beta": 109.39}, "sites": [["La", "4i", 0.2278, 0, 0.7632], ["La", "8j", 0.2302, 0.154, 0.2307], ["P", "2a", 0, 0, 0], ["Te", "2d", 0, 0.5, 0.5], ["Te", "4g", 0, 0.335, 0], ["Te", "4h", 0, 0.1749, 0.5]], "relaxed_in": "r²SCAN+rVV10", "starting_structure": "a calculated one from the Alexandria database"}, "ground_state": {"method": "r²SCAN+rVV10", "program": "dft", "energy_above_hull_meV_per_atom": 0, "magnetic_order": "none"}, "notes_on_the_results": {"notes": ["At P, Te1, Te2 and Te3, a coarser mesh of k-points may change the gradient by up to a quarter, or by 0.04 × 10²¹ V/m² where it is small."]}, "run_times": {"this_property": ["r²SCAN+rVV10 single point with electric field gradients, 2 runs (12 atoms): 24 s (294 k-points) and 36 s (8×8×8 k-mesh) on 16 vCPUs (AMD EPYC)."]}}